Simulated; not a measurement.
{"formula": "HgGaPaO5", "space_group": "C2/c", "property": "orbital make-up of the electronic states", "method": {"name": "r²SCAN, with Löwdin's projections of the states", "program": "our DFT code", "known_error": "In our tests on 61 crystals, our DFT code and VASP agreed within 0.05 eV on a centre and 1 point on a share nine times in ten, but another choice of orbitals often changes a share by 10 to 60% of itself, and typically moves a centre by 0.1 eV, or by 0.3 for an early metal's d and 0.7 for a metal's p."}, "notes": ["Our DFT code projects the states on free atoms' orbitals, made orthogonal by Löwdin's method, and our own script averages over energy, so counts and shares are approximate.", "A shell's centre is the mean energy of the middle 80% of its filled states, over all its element's atoms, and its marks are the means around their 10% and 90% points. Its count includes its share of the bonds, so a formally empty shell has one too.", "What a shell has below the lowest energy that is counted, as in the 2s bands of N, O and F, is left out, so its count can be short.", "Energies are from the valence-band top, and states are counted down to −12 eV, or −17 for Hg 5d and Ga 4s. A shell may have gaps between its marks, so its centre is a mean and needn't be a level. Weight in a distant band can pull a mark far out, and the centre too.", "In reality the 5f states of Pa are much changed by spin–orbit coupling and by correlation, which are left out, so their figures are only a rough guide.", "The shares of the highest filled and the lowest empty state are means over any states that are degenerate with them. Those within 0.3 eV can differ, since a flatter band nearby can outweigh that state.", "The d shell of Pa is wide enough to take in part of the neighbours' states, so its weight in the filled states can be too high.", "These states are calculated without spin–orbit coupling, which would split Hg 5d.", "The remaining notes are on the crystal's structure and ground state.", "Few compounds of Pa have been made, so a missing competing phase is likelier than usual.", "Where empty 5f levels set the gap, that in r²SCAN can be far narrower than a hybrid functional's, and we haven't tested it against measurement.", "With spin–orbit coupling a gap in r²SCAN is usually too narrow, so it needn't be nearer the real one than the gap without."], "caution": "Some of these results are doubtful; see the notes after them.", "values": {"filled_shells": {"Hg 5d": {"electrons_per_atom": 9.8, "centre_eV": -5.2, "lower_mark_eV": -5.9, "upper_mark_eV": -2.8}, "Ga 4s": {"electrons_per_atom": 0.5, "centre_eV": -5.77, "lower_mark_eV": -12.9, "upper_mark_eV": -3.6}, "Ga 4p": {"electrons_per_atom": 0.7, "centre_eV": -3.02, "lower_mark_eV": -4.6, "upper_mark_eV": -1.5}, "Pa 6d": {"electrons_per_atom": 1.6, "centre_eV": -2.99, "lower_mark_eV": -5.3, "upper_mark_eV": -1.4}, "Pa 5f": {"electrons_per_atom": 1.5, "centre_eV": -1.75, "lower_mark_eV": -3.5, "upper_mark_eV": -0.6}, "O 2p": {"electrons_per_atom": 4.8, "centre_eV": -2.03, "lower_mark_eV": -4.7, "upper_mark_eV": -0.5}}, "shares_within_0.3_eV_of_the_valence_band_top_percent": {"O 2p": 81, "Hg 5d": 9, "Pa 5f": 4, "the rest": 5}, "shares_within_0.3_eV_of_the_conduction_band_bottom_percent": {"O 2p": 18, "Pa 5f": 6, "Hg 5d": 4, "Ga 4s": 2, "Pa 6d": 1, "Ga 4p": 1, "the rest": 68}, "shares_of_the_highest_filled_state_percent": {"O 2p": 79, "Hg 5d": 9, "Pa 5f": 5, "Ga 4p": 1, "the rest": 6}, "shares_of_the_lowest_empty_state_percent": {"O 2p": 20, "Hg 5d": 5, "Pa 6d": 2, "Ga 4s": 1, "the rest": 72}}, "structure": {"cell": {"a": 8.191, "b": 8.97, "c": 8.301, "beta": 117.87}, "sites": [["Hg", "4e", 0, 0.0688, 0.25], ["Ga", "4e", 0, 0.4099, 0.25], ["Pa", "4c", 0.25, 0.25, 0], ["O", "4e", 0, 0.8373, 0.25], ["O", "8f", 0.0844, 0.2679, 0.1446], ["O", "8f", 0.183, 0.4703, 0.9125]], "relaxed_in": "r²SCAN", "starting_structure": "a calculated one from the Alexandria database"}, "ground_state": {"method": "r²SCAN", "program": "our DFT code", "energy_above_hull_meV_per_atom": 92, "magnetic_order": "none"}, "notes_on_the_results": {"notes": ["The rest of the states lies in shells that aren't named, such as most elements' outer s, or in no orbital, as between the atoms. At the conduction-band bottom it is so large that the named shells are a poor description. Most metals' empty p shells aren't projected on, so their neighbours' counts and shares take in part of that weight."]}, "run_times": {"this_property": ["Our DFT code, r²SCAN single point with density of states (16 atoms, 100 k-points, 800-point k-mesh for the density of states): 23 s on 16 vCPUs (AMD EPYC)."]}}